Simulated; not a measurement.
{"formula": "RbLiGe", "space_group": "C2/m", "property": "one free layer's structure and bands, and the energy to peel it off the crystal", "method": {"name": "r²SCAN+rVV10", "program": "dft", "known_error": "In our tests its exfoliation energies lay within the wide scatter of measurements for three crystals and 35% under the one measurement for a fourth, and of gapless layers only graphene has been compared, whose work function it put 0.3 eV too low."}, "notes": ["The layer's values leave out spin–orbit coupling.", "The layer was relaxed with about 14 Å of vacuum between its images, keeping its symmetry, and wasn't tested for distortions or unstable vibrations. Its cell is converged to about 0.3% by its stress, with any steps made between relaxations in fixed cells.", "The space group and the ground state are the bulk crystal's, as are the sizes of the errors in the later notes, though their warnings about the method hold for the layer too."], "caution": "Some of these results are doubtful; see the notes after them.", "structure": {"free_layer": {"layer_group_in_its_standard_setting": "p-3m1", "cell": {"a": 4.586, "b": 4.586, "gamma": 120.0}, "columns": ["element", "x", "y", "height_Å"], "atoms": [["Rb", 0.6667, 0.3333, -3.444], ["Rb", 0.3333, 0.6667, 3.444], ["Li", 0.3333, 0.6667, -0.271], ["Li", 0.6667, 0.3333, 0.271], ["Ge", 0.0, 0.0, -1.17], ["Ge", 0.0, 0.0, 1.17]], "relaxed_in": "r²SCAN+rVV10"}, "bulk_crystal": {"cell": {"a": 7.881, "b": 4.55, "c": 12.118, "beta": 103.03}, "sites": [["Rb", "4i", 0.2301, 0, 0.2022], ["Li", "4i", 0.3406, 0, 0.521], ["Ge", "4i", 0.0343, 0, 0.5986]], "relaxed_in": "r²SCAN+rVV10", "starting_structure": "a calculated one from the Alexandria database"}}, "values": {"exfoliation_energy_meV_per_Å2": 18.0, "exfoliation_energy_meV_per_atom": 54, "layer_band_gap_eV": 0.0, "layer_states_at_fermi_level_per_eV_per_atom": 0.32, "layer_work_function_eV": 2.32, "layer_magnetic_order": "none", "layer_thickness_between_outermost_nuclei_Å": 6.89, "layer_strain_when_freed_percent": 0.8, "layer_spacing_in_the_crystal_Å": 11.81, "shortest_contact_between_layers_Å": 5.4}, "ground_state": {"method": "r²SCAN+rVV10", "program": "dft", "energy_above_hull_meV_per_atom": 51, "magnetic_order": "none"}, "notes_on_the_results": {"notes": ["Those differ slightly, which adds to the error of any difference between the runs, and can by itself fail a check.", "The shortest contact between the crystal's layers is Rb–Rb, which may be partly a chemical bond, unlike those in the van der Waals crystals of our tests.", "The remaining notes are on the crystal's structure and ground state.", "The crystal's relaxation began in space group P-1 with 6 atoms in the primitive cell, and ended within 0.03 Å of the higher symmetry of space group C2/m."]}, "run_times": {"this_property": ["r²SCAN+rVV10 single point, 5 runs (6 atoms, 864 k-points): 17 to 65 s each on 16 vCPUs (Intel Xeon), summing to 2.4 min.", "r²SCAN+rVV10 single point (6 atoms, 144 k-points, cell with vacuum): 14 s on 16 vCPUs (Intel Xeon).", "r²SCAN+rVV10 single point (6 atoms, 144 k-points, cell with vacuum): 22 s on 4 vCPUs (Intel Xeon).", "r²SCAN+rVV10 relaxation in a fixed cell, 3 runs (6 atoms, 144 k-points, cell with vacuum): from 19 s to 27 s (both of those: 3 steps) on 16 vCPUs (Intel Xeon), summing to 69 s.", "r²SCAN+rVV10 single point with band energies (6 atoms, 144 k-points, bands at 95 k-points, cell with vacuum): 17 s on 16 vCPUs (Intel Xeon).", "Together these used 67 vCPU-minutes."]}}